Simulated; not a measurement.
{"formula": "SrIn3Bi3", "space_group": "P2_1/m", "property": "relaxed structure and formation energy", "method": {"name": "r²SCAN+rVV10", "program": "dft"}, "notes": ["The values with spin–orbit coupling rest on a further run, with no atom moved. All the others leave it out.", "The hull is built from a list of measured and predicted phases of these elements, in the same method. Most of those were relaxed by a learned potential and then loosely by DFT, which in a few left the potential's cell as it was.", "Without spin–orbit coupling, which lowers free atoms of Tl, Pb, Bi and Po, the cohesive energy is too high.", "The states at the Fermi level are averaged over about 0.1 eV.", "A label such as In1 counts that element's sites, in the structure's order.", "The formation energy is relative to fcc Sr (ferromagnetic in r²SCAN+rVV10, unlike the real metal; the moments lower that metal by about 8 meV per Sr atom), fcc In and rhombohedral Bi.", "Our list of phases has no other structure of this formula, so none was compared."], "structure": {"cell": {"a": 9.371, "b": 5.767, "c": 9.338, "beta": 119.89}, "sites": [["Sr", "2e", 0.1245, 0.25, 0.2701], ["In", "2e", 0.2284, 0.25, 0.9524], ["In", "2e", 0.3972, 0.25, 0.7066], ["In", "2e", 0.6061, 0.25, 0.1143], ["Bi", "2e", 0.0027, 0.25, 0.5769], ["Bi", "2e", 0.6329, 0.25, 0.4767], ["Bi", "2e", 0.7708, 0.25, 0.8884]], "relaxed_in": "r²SCAN+rVV10", "before_relaxation": {"source": "a calculated one from the Alexandria database", "space_group": "P2_1/m", "cell": {"a": 9.45, "b": 5.851, "c": 9.451, "beta": 119.75}, "sites": [["Sr", "2e", 0.1215, 0.25, 0.2713], ["In", "2e", 0.2303, 0.25, 0.9583], ["In", "2e", 0.3967, 0.25, 0.7086], ["In", "2e", 0.6169, 0.25, 0.1195], ["Bi", "2e", 0.0008, 0.25, 0.5778], ["Bi", "2e", 0.6295, 0.25, 0.4827], ["Bi", "2e", 0.7758, 0.25, 0.8828]]}}, "values": {"formation_energy_eV_per_atom": -0.247, "energy_above_hull_meV_per_atom": 103, "cohesive_energy_eV_per_atom": 2.75, "band_gap_eV": 0.0, "states_at_fermi_level_per_eV_per_atom": 0.42, "unenhanced_sommerfeld_coefficient_mJ_per_K2_per_mol_of_atoms": 0.98, "density_g_per_cm3": 8.04, "volume_Å3_per_atom": 31.25, "magnetic_order": "none", "formation_energy_with_spin_orbit_eV_per_atom": -0.246, "band_gap_with_spin_orbit_eV": 0.0, "states_at_fermi_level_with_spin_orbit_per_eV_per_atom": 0.47, "dimensions_of_bonding": 3, "is_polar": false, "nearest_neighbours_Å": {"In–Bi": 3.04, "In–In": 3.08, "Bi–Bi": 3.11, "Sr–Bi": 3.45}, "neighbours": {"Sr": "9 Bi (8 at 3.45 to 3.70 and 1 at 4.15 Å) and 4 In (1 at 3.55, 1 at 3.57 and 2 at 4.09 Å)", "In1": "3 Bi (1 at 3.06 and 2 at 3.24 Å), 4 In (1 at 3.08, 1 at 3.37 and 2 at 3.47 Å) and 3 Sr (1 at 3.55 and 2 at 4.09 Å) [1 more Bi at 4.02 Å]", "In2": "5 Bi (4 at 3.04 to 3.29 and 1 at 3.77 Å), 4 In (1 at 3.30, 2 at 3.34 and 1 at 3.37 Å) and 1 Sr at 3.57 Å", "In3": "8 In at 3.08 to 3.55 Å and 2 Bi at 3.17 and 3.27 Å", "Bi1": "2 In at 3.06 and 3.27 Å, 3 Bi (1 at 3.11 and 2 at 3.21 Å) and 3 Sr (1 at 3.57 and 2 at 3.67 Å)", "Bi2": "2 Bi at 3.11 and 3.39 Å, 4 In (1 at 3.27, 2 at 3.29 and 1 at 3.77 Å) and 3 Sr (2 at 3.70 and 1 at 4.15 Å) [2 more Bi at 3.97 Å]", "Bi3": "4 In (1 at 3.04, 1 at 3.17 and 2 at 3.24 Å), 1 Bi at 3.39 Å and 3 Sr (1 at 3.45 and 2 at 3.59 Å)"}, "lowest_mixture_of_other_formulas": [{"formula": "SrIn2Bi2", "space_group": "P6_3/mmc", "share_of_atoms": 0.714, "formation_energy_eV_per_atom": -0.474, "structure_is_by_analogy": true}, {"formula": "InBi", "space_group": "F-43m", "share_of_atoms": 0.286, "formation_energy_eV_per_atom": -0.04, "structure_is_from": "the Materials Project"}], "energy_above_that_mixture_meV_per_atom": 103}, "notes_on_the_results": {"notes": ["DFT reaches this structure both by itself and after a learned potential has taken the relaxation's first steps. No distortion of lower symmetry was looked for, except any that an order of spins or orbitals brings, so the crystal may be unstable against one.", "The InBi in the mixture lies 13 meV per atom below a measured form, which is in space group P4/nmm (COD 9008957).", "No moments survive from a start with parallel spins."], "on_the_method": {"known_error": "On compounds with a large volume per atom in our tests, it missed measured formation enthalpies by 0.06 eV per atom and volumes by 1.7% on average. Its competing phases and elements may have used any of our builds. Put on one zero, their energies agreed within 0.13 meV per atom in nine of ten, but about one magnetic run in fifty ended in another state."}}, "run_times": {"relaxation_and_ground_state": ["The learned potential PET-MAD, first guess at the structure, which DFT may not use (14 atoms): 12 s on 4 vCPUs (AMD EPYC).", "r²SCAN+rVV10 single point, 2 runs (14 atoms, 24 k-points, spin-polarised): 52 to 54 s each on 4 vCPUs (Intel Xeon).", "r²SCAN+rVV10 single point, 3 runs (14 atoms): from 7 s (80 k-points, light settings) to 12 s (80 k-points, spin-polarised, light settings) on 16 vCPUs (AMD EPYC), summing to 30 s.", "r²SCAN+rVV10 relaxation, 2 runs (14 atoms): 13 s (45 k-points, 5 steps) and 15 s (96 k-points, 7 steps) on 16 vCPUs.", "r²SCAN+rVV10 single point with band energies (14 atoms, 120 k-points, bands at 144 k-points): 26 s on 16 vCPUs (AMD EPYC).", "r²SCAN+rVV10 single point with density of states (14 atoms, 45 k-points, 360-point k-mesh for the density of states): 14 s on 16 vCPUs (AMD EPYC).", "r²SCAN+rVV10+SOC single point with density of states (14 atoms, 45 k-points, 360-point k-mesh for the density of states): 53 s on 16 vCPUs (AMD EPYC).", "Together these used 48 vCPU-minutes."]}}